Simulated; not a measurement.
{"formula": "Cs2TlCoF6", "space_group": "Immm", "property": "magnetic ordering temperature, exchange couplings and magnons", "method": {"name": "r²SCAN+U (U = 2.3 eV on Co) fit to collinear orders' energies, with a classical Monte Carlo", "program": "The DFT code and UppASD 6.0.2", "known_error": "On oxides and fluorides with a U it was mostly too low, and came within a quarter of the measured ordering temperature for 7 of 9 in our first test but only 1 of 11 in a second, where it gave 0.1 to 2 times the measured one, and it was far too high for a ferromagnetic iodide."}, "notes": ["These values belong to the calculated collinear order, which may well not be the real one, and another order would have others.", "The couplings are from the energies of collinear orders, with the relaxed crystal held. 14 runs were made, in cells of up to 40 atoms. The k-meshes have 12 to 24 points.", "The model leaves out anisotropy, which can hold a collinear order against a small gain.", "The Curie–Weiss temperature is much rougher than an ordering temperature, and can have the wrong sign where couplings compete.", "A coupling's neighbours are the number of such pairs that an atom of its first site has, on average.", "With the same couplings, quantum spins S would have mean-field and Curie–Weiss temperatures (S + 1)/S times as large as these classical ones.", "With a U the couplings and magnons may still be too strong. Classical spins order too low, which can hide that in the temperature.", "The values leave out spin–orbit coupling.", "The remaining notes are on the crystal's structure and ground state.", "In our tests on five chlorides and bromides, the gap in r²SCAN with a U was up to 1.5 eV too narrow. We have tested no fluoride, whose gap may be several eV too narrow.", "r²SCAN+U can choose the wrong magnetic order, or give one to a crystal that really has none.", "With a U, an order of the d orbitals can distort a crystal far more than it really does."], "caution": "Some of these results are doubtful; see the notes after them.", "values": {"neel_temperature_K": null, "mean_field_temperature_K": null, "curie_weiss_temperature_K": -45, "model_keeps_the_order": false, "magnon_bandwidth_meV": null, "mean_spins_with_what_they_induce_μB": {"Co": 4.0}, "chief_couplings": [{"pair": "Co–Co", "distance_Å": 6.45, "neighbours": 2, "spins": "opposed", "J_meV": -0.57}, {"pair": "Co–Co", "distance_Å": 6.49, "neighbours": 2, "spins": "parallel", "J_meV": -0.5}, {"pair": "Co–Co", "distance_Å": 6.49, "neighbours": 8, "spins": "half opposed", "J_meV": -0.47}, {"pair": "Co–Co", "distance_Å": 9.15, "neighbours": 4, "spins": "opposed", "J_meV": -1.46}]}, "structure": {"cell": {"a": 6.451, "b": 6.485, "c": 9.201}, "sites": [["Cs", "4i", 0, 0, 0.2504], ["Tl", "2b", 0, 0.5, 0.5], ["Co", "2d", 0.5, 0, 0.5], ["F", "4j", 0.5, 0, 0.2877], ["F", "8n", 0.2066, 0.2878, 0]], "relaxed_in": "r²SCAN+U (U = 2.3 eV on Co)", "starting_structure": "a calculated one from the Materials Project"}, "ground_state": {"method": "r²SCAN+U", "program": "dft", "energy_above_hull_meV_per_atom": 21, "magnetic_order": "antiferromagnetic"}, "notes_on_the_results": {"notes": ["They are fitted to E = −Σ J e·e over pairs of unit vectors, so a positive J favours parallel spins. There are 5 couplings, out to 9.1 Å, which take in those of longer bonds. The fit misses the energies by 0.01 meV per spin, where those energies span 8.9 meV per spin.", "All of one atom's couplings add up to: Co +6.01 meV. In such a sum each counts as positive where it favours this order. In the model, parallel spins lie 8.9 meV per spin above this order, with the structure held.", "Cooled in UppASD, the model ends in a spiral or canted state, 0.11 meV per spin below this order. That gain is 3.4% of the cooled state's energy. In that state the Co–Co pairs at 6.49 Å that are parallel in this order have a mean cosine of +0.24, and the Co–Co pairs at 6.49 Å that are opposed in this order have a mean cosine of −0.09.", "In a classical Monte Carlo (UppASD) the cooled state orders at 14 K, against 24 K in mean field. Since that state isn't the collinear order that was calculated, neither of its temperatures is given as a value. The order's stiffness depends on distant couplings, which stand in for all longer ones, so the Monte Carlo's figure is rough.", "The remaining notes are on the crystal's structure and ground state.", "The crystal's structure is within 0.1 Å of space group Fm-3m.", "The crystal's relaxation began in space group Fm-3m with 10 atoms in the primitive cell, and didn't keep that symmetry."]}, "run_times": {"this_property": ["r²SCAN+U single point, 2 runs (20 atoms, 24 k-points, spin-polarised): 39 to 47 s each on 4 vCPUs (Intel Xeon).", "r²SCAN+U single point, 12 runs (40 atoms, 12 k-points, spin-polarised): 14 to 33 s each on 16 vCPUs (Intel Xeon), summing to 5.1 min.", "UppASD, classical Heisenberg Monte Carlo temperature scan with the model's ground state (2 spins and 16 couplings per cell, supercells of some thousands of spins): 30 s on 16 vCPUs (Intel Xeon).", "Together these used 95 vCPU-minutes."]}}